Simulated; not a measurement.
{"material": "amorphous La₃₉Hf₃₃Zr₂₈ oxide", "nominal_atomic_percent": {"Hf": 11.76, "La": 13.9, "O": 64.35, "Zr": 9.98}, "how_its_cells_were_made": "The learned potential PET-MAD-S 1.6 cooled 6 melts of about 100 atoms (starting temperature 4400 to 4500 K) at 98 to 99 K/ps, with its pressure corrected to DFT's, to 45% of their starting temperature, and then to 300 K in a few ps. VASP, in r²SCAN+rVV10 without spin, then relaxed each glass's atoms and volume at 0 K. Springs kept the hot anions from pairing. So fast a quench leaves more disorder than a real glass has, and the composition may really crystallise or unmix.", "cell": "Number 1 of 6. One cell's values scatter about the glass's.", "atoms_in_the_cell": {"Hf": 12, "La": 14, "O": 65, "Zr": 10}, "structure": {"method": "A learned potential's quench, last relaxed in r²SCAN+rVV10 by our DFT code.", "cubic_cell_side_angstrom": 11.257, "positions_angstrom": {"Hf": [[3.94, 7.31, 5.47], [4.53, 5.75, 0.18], [3.2, 10.77, 3.57], [10.22, 8.58, 9.28], [8.84, 1.38, 3.6], [9.62, 5.14, 8.29], [2.19, 5.65, 2.51], [6.12, 2.2, 5.81], [10.33, 1.99, 6.87], [5.45, 5.17, 3.74], [5.23, 2.01, 9.82], [7.26, 7.02, 9.93]], "La": [[2.06, 3.44, 9.96], [6.58, 9.59, 3.97], [5.03, 2.04, 2.2], [1.49, 8.56, 0.57], [7.24, 7.09, 6.61], [5.99, 10.48, 7.48], [0.65, 2.55, 1.92], [5.49, 10.08, 0.24], [9.23, 10.41, 0.75], [2.22, 2.42, 5.61], [1.96, 0.05, 9.56], [1.62, 9.45, 6.53], [8.16, 3.79, 1.0], [4.61, 4.68, 7.79]], "O": [[11.18, 9.88, 10.53], [7.2, 9.03, 1.56], [3.52, 5.87, 4.1], [10.21, 5.89, 4.59], [5.52, 8.49, 5.78], [7.06, 2.8, 10.47], [1.75, 4.39, 0.9], [7.8, 9.41, 6.3], [3.97, 6.95, 7.5], [5.25, 7.56, 10.72], [6.51, 5.77, 8.63], [8.57, 8.7, 10.42], [3.25, 6.87, 1.28], [9.25, 0.92, 10.64], [0.25, 4.82, 9.39], [4.51, 3.91, 10.34], [3.16, 1.57, 3.44], [9.68, 3.18, 3.17], [6.29, 2.13, 7.86], [0.11, 7.19, 10.1], [8.45, 4.99, 6.58], [10.42, 0.69, 2.38], [6.49, 0.22, 9.66], [1.46, 1.61, 11.12], [9.36, 6.3, 1.6], [8.85, 7.16, 8.39], [4.59, 4.57, 1.94], [5.77, 0.38, 5.29], [3.11, 6.08, 9.79], [1.66, 11.24, 4.88], [11.05, 6.17, 7.24], [3.45, 1.8, 8.89], [5.84, 3.21, 4.07], [8.19, 2.41, 5.3], [3.34, 9.56, 10.67], [1.79, 10.34, 2.32], [6.71, 5.89, 0.49], [4.93, 10.71, 2.52], [0.8, 1.4, 7.57], [10.91, 9.16, 4.91], [10.87, 3.64, 5.88], [1.86, 8.37, 8.68], [5.8, 7.15, 3.25], [10.76, 9.13, 2.15], [7.48, 1.52, 2.19], [8.68, 10.65, 4.02], [0.56, 6.62, 1.52], [4.29, 2.94, 6.2], [9.41, 3.06, 8.38], [10.38, 3.67, 0.58], [4.61, 1.04, 0.15], [10.67, 9.57, 7.59], [3.76, 9.97, 7.94], [1.48, 4.11, 3.88], [7.54, 5.12, 3.34], [8.97, 5.49, 10.27], [10.43, 0.76, 5.17], [6.16, 8.5, 8.67], [8.89, 0.54, 7.46], [1.9, 7.15, 6.23], [8.53, 7.82, 3.7], [5.48, 5.69, 5.73], [3.25, 9.08, 4.68], [2.15, 4.67, 7.12], [1.12, 6.83, 3.83]], "Zr": [[10.47, 7.34, 3.12], [10.8, 5.55, 0.07], [8.95, 4.36, 4.71], [1.55, 6.38, 8.33], [4.02, 8.23, 9.08], [0.8, 5.52, 5.44], [7.48, 7.08, 2.15], [9.48, 10.29, 6.07], [0.1, 10.58, 3.57], [8.17, 1.57, 9.23]]}}, "density": {"method": "The volume that VASP's r²SCAN+rVV10 gave after the learned potential's quench.", "known_error": "It was 4% from the measured density (root mean square) in 45 oxide glasses and dense films.", "g_per_cm3": 7.03}, "thermal_conductivity": {"method": "Calculated by the harmonic theory of Allen and Feldman, in r²SCAN+rVV10 without spin, by our plane-wave PAW DFT code. That relaxed the cell's atoms again at its volume, to 0.003 eV/Å, and found its force constants by perturbation theory, at 500 eV and Γ. They were interpolated to 4×4×4 wavevectors, with the long-ranged forces of the Born charges. A mode's diffusivity sums its couplings to the others by the heat flux, and we gave that sum's delta function a Gaussian's standard deviation of 0.98 meV, which is four spacings of the lower half of the modes. The modes have Bose–Einstein statistics, and the structure is frozen at every temperature. Anharmonicity, the long free paths of sound waves, any electrons' heat and a film's interfaces are left out.", "known_error": "It usually reads low, and it failed its check on films. For about 55 bulk oxide glasses at room temperature, it gave a median 0.8 of the measured value, and 0.65 to 1.1 for eight in ten. About a quarter of those were measured as diffusivities, which we multiplied by our own heat capacities. For 19 oxide and nitride films the median was 0.8 too, but that range was 0.5 to 1.6, and it predicted the changes between one laboratory's films no better than assuming none. In–Zn and In–Ga–Zn oxides read 0.45 to 0.75, and no oxide of Hf or Zr could be checked. Other temperatures are nearly unchecked, and the cold values can be much lower still, as Si₃N₄'s was at 100 K.", "cautions": ["Some of these results are doubtful; see the notes after them."], "at_300_k_w_per_m_k": 0.761, "along_x_y_and_z_at_300_k_w_per_m_k": [0.76, 0.745, 0.776], "by_temperature_w_per_m_k": {"100 K": 0.395, "150 K": 0.538, "200 K": 0.64, "250 K": 0.711, "300 K": 0.761, "400 K": 0.82, "500 K": 0.852, "600 K": 0.871}, "notes_on_the_results": {"cautions": ["In this cell, some interpolated modes away from Γ are imaginary, and are left out."]}}, "dielectric_response": {"method": "Perturbation theory in r²SCAN+rVV10 by our DFT code, on a shifted 2×2×2 mesh, with the ions' part from the harmonic modes at Γ. One soft mode can dominate that part in a cell.", "known_error": "These weren't themselves checked against measurements. In 356 oxide cells both constants were a median 2% above those of a method in VASP, whose static constant erred by about 25% against measured oxides. That one was 1.6 to 1.8 times too high for five of nine films with much La or Zr, and only 0.4 to 0.6 of the four highest measured constants, those of Nb₂O₅, SrTa₂O₆, LaLuO₃ and a bismuth borate.", "electronic_dielectric_constant": 4.36, "static_dielectric_constant": 24.7, "mean_born_charges_e": {"Hf": 4.8, "La": 4.24, "O": -2.56, "Zr": 4.92}}, "run_times": ["r²SCAN+rVV10 relaxation, perturbation theory with a field and Allen–Feldman sums in our DFT code (101 atoms): 797 s on 16 vCPUs (AMD EPYC)."]}